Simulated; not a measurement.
{"formula": "Al2SiO", "space_group": "I-42d", "property": "optical response and colour of a metal", "method": {"name": "r²SCAN", "program": "dft", "known_error": "In our tests on 21 metals, its reflectance near 633 nm missed the measured one by 4 percentage points in the median, but by 19 to 28 in copper, TiN and AuAl₂, and in an earlier test by 38 in VN."}, "notes": ["The spectrum is that of independent particles, without local fields or spin–orbit coupling. The free electrons' damping isn't calculated, but taken as 0.1 eV. The transitions between bands are smeared by 0.1 eV, and their lifetimes, which would smooth peaks and dips, are left out.", "A reflectance is a flat surface's at normal incidence, and the colour is that of its mirror reflection in daylight. They and ε are means over polarisations. The film is free-standing and has that mean ε, and the sunlight is AM1.5G. The sphere is far smaller than the wavelength, and a value for a range is a mean over photon energy."], "caution": "Some of these results are doubtful; see the notes after them.", "values": {"unscreened_plasma_energy_of_free_electrons_eV": null, "polarisation_of_plasmon_and_onset": "none, as they are those of the mean ε", "lowest_plasmon_eV": null, "interband_onset_eV": 0.82, "reflectance_percent": {"450 nm": 49, "550 nm": 48, "633 nm": 48, "650 nm": 47}, "permittivity_at_633_nm": {"ε1": 16, "ε2": 17}, "interband_ε2": {"0.5 eV": 0.01, "0.75 eV": 0.71, "1 eV": 1.8, "1.25 eV": 2.9, "1.5 eV": 15, "2 eV": 18, "3 eV": 14, "5 eV": 9.1}, "colour_CIELAB": {"L*": 75, "a*": 1, "b*": 0, "C*": 1}, "sunlight_absorbed_by_an_opaque_piece_percent": 56, "daylight_through_a_10_nm_film_percent": 24, "width_of_hyperbolic_range_eV": 0.0, "absorption_of_a_small_sphere_in_water_um2_per_um3": {"400 to 700 nm": 11, "700 to 1350 nm": 1.7}, "mean_interband_ε2_from_800_to_2500_nm": 3.6}, "structure": {"cell": {"a": 4.881, "c": 10.397}, "sites": [["Al", "8d", 0.3343, 0.25, 0.125], ["Si", "4a", 0, 0, 0], ["O", "4b", 0, 0, 0.5]], "relaxed_in": "r²SCAN", "starting_structure": "a guess, made by putting other elements into a known structure and scaling its cell"}, "ground_state": {"method": "r²SCAN", "program": "dft", "energy_above_hull_meV_per_atom": 430, "magnetic_order": "none"}, "notes_on_the_results": {"notes": ["In this method it is a semimetal, whose few free carriers depend on how the Fermi level is smeared. Their plasma energy comes out about 1.2 eV (1.3 across c and 1.1 along c), which is too rough to count as a value, and the plasmon gets none either.", "Up to 8 eV, the mean ε₂ of the transitions between bands has a local peak of 19 at 2.6 eV. It first reaches 1 at 0.82 eV.", "At 633 nm, depending on the polarisation, it reflects 49% across c and 44% along c, a contrast of 5 points.", "The absorption of a small sphere of it in water has no strong, clear peak between 0.5 and 5 eV, but rises to 57 μm² per μm³ by 5 eV. The sphere's plasmon needs ε₁ near −3.5 and a small ε₂.", "From 2.81 eV to 4.08 eV, ε₁ is negative for one polarisation and positive for another, and that is the widest of several such stretches. But to count as hyperbolic it has to be larger in size than ε₂ in both, and no such range is 0.05 eV wide. Within that stretch it comes nearest at 3.74 eV, where ε is 2.6 + 10i across c and −2.3 + 9.1i along c.", "The remaining notes are on the crystal's structure and ground state.", "The crystal's relaxation moved far from the starting structure.", "The ground state's bands, in r²SCAN, touch or overlap only slightly, and that functional can close a real gap."]}, "run_times": {"this_property": ["r²SCAN single point with independent-particle optics (8 atoms, 600 k-points, 38 empty bands): 3.0 min on 4 vCPUs (AMD EPYC)."]}}